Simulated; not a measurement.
{"formula": "YFe2Si2", "space_group": "I4/mmm", "property": "phonon spectrum", "method": {"name": "harmonic phonons by finite displacements in r²SCAN", "program": "The DFT code for the forces and phonopy 4.13 for the interpolation, with our own scripts for the force constants and sums", "known_error": "In our tests on crystals that r²SCAN makes magnetic metals, the highest optical frequency at Γ, without any longitudinal shift, was typically 4% from the measured one and at worst 19% (12 crystals), but it gave a stable ferromagnet (hcp Co) a large imaginary mode in two programs."}, "notes": ["The force constants are from frozen waves at 10 distinct wavevectors, on a superlattice that is at least 10 Å across.", "The electrons are smeared by 0.15 eV, which weakens any anomaly that comes from the Fermi surface.", "The sums over the modes are given whether or not the crystal survives to each temperature, and leave out anharmonicity, thermal expansion, the electrons' part and the spins' part.", "The k-points can move a metal's low modes far: in our tests a denser mesh raised one by half in one metal, and made a large imaginary one real in another.", "An instability that the Fermi surface causes between the calculated wavevectors could be missed, as could a weak one to a uniform strain.", "The Debye temperature is that of a Debye spectrum with the same mean frequency, and can lie far from the usual one, which rests on the sound waves.", "The dispersion's lines are in the reciprocal axes of the conventional cell, and run from Γ up to the wave that doubles the primitive cell. A point with * is interpolated, which is least sure for the lowest branches, and can make a real mode imaginary.", "Wavevectors q are in the reciprocal axes of the conventional cell.", "The remaining notes are on the crystal's structure and ground state.", "r²SCAN can give a metal moments that are too large, or that the real one lacks, and can choose the wrong order."], "caution": "The crystal's structure or ground state is in some doubt; see the notes after the results.", "values": {"has_imaginary_modes": false, "highest_frequency_cm-1": 442, "optical_frequencies_at_gamma_cm-1": [158, 158, 165, 175, 175, 237, 341, 341, 348, 358, 358, 416], "frequencies_at_zone_boundary_cm-1": {"q = (0, 0, 1)": [97, 97, 126, 126, 144, 188, 188, 196, 251, 293, 352, 352, 353, 353, 442], "q = (1/2, 0, 1/2)": [122, 128, 151, 160, 160, 168, 190, 195, 218, 312, 339, 343, 352, 354, 425], "q = (1/2, 1/2, 0)": [130, 138, 152, 154, 182, 185, 188, 201, 213, 316, 334, 336, 357, 357, 430]}, "dispersion_cm-1": {"(ζ, 0, 0)": {"ζ = 0": [0, 0, 0, 158, 158, 165, 175, 175, 237, 341, 341, 348, 358, 358, 416], "ζ = 1/4*": [77, 93, 114, 157, 161, 169, 170, 176, 228, 335, 340, 343, 356, 356, 418], "ζ = 1/2": [126, 138, 152, 156, 160, 166, 187, 196, 211, 324, 332, 340, 352, 353, 425], "ζ = 3/4*": [107, 125, 136, 141, 164, 175, 183, 201, 242, 294, 345, 348, 351, 353, 437], "ζ = 1": [97, 97, 126, 126, 144, 188, 188, 196, 251, 293, 352, 352, 353, 353, 442]}, "(ζ, ζ, 0)": {"ζ = 0": [0, 0, 0, 158, 158, 165, 175, 175, 237, 341, 341, 348, 358, 358, 416], "ζ = 1/8*": [43, 56, 98, 159, 162, 165, 172, 176, 234, 333, 345, 345, 354, 361, 417], "ζ = 1/4": [84, 103, 149, 158, 174, 175, 178, 179, 224, 317, 340, 344, 351, 363, 421], "ζ = 3/8*": [120, 133, 140, 156, 183, 184, 192, 200, 210, 312, 336, 338, 356, 360, 427], "ζ = 1/2": [130, 138, 152, 154, 182, 185, 188, 201, 213, 316, 334, 336, 357, 357, 430]}, "(0, 0, ζ)": {"ζ = 0": [0, 0, 0, 158, 158, 165, 175, 175, 237, 341, 341, 348, 358, 358, 416], "ζ = 1/4*": [30, 30, 53, 155, 155, 170, 178, 178, 240, 340, 342, 342, 357, 357, 422], "ζ = 1/2": [59, 59, 98, 147, 147, 181, 182, 182, 245, 323, 346, 346, 356, 356, 433], "ζ = 3/4*": [84, 84, 131, 135, 135, 186, 186, 191, 249, 303, 349, 349, 354, 354, 440], "ζ = 1": [97, 97, 126, 126, 144, 188, 188, 196, 251, 293, 352, 352, 353, 353, 442]}}, "density_of_states": {"bin_width_cm-1": 25, "percent_of_modes": [0, 0, 1, 2, 6, 10, 18, 15, 5, 3, 0, 1, 6, 14, 13, 0, 2, 5]}, "mean_frequency_cm-1": 240, "mean_frequency_by_element_cm-1": {"Y": 156, "Fe": 199, "Si": 322}, "debye_temperature_of_the_mean_frequency_K": 460, "widest_gap_cm-1": 53, "branch_groups": [{"branches": 9, "range_cm-1": [0, 251], "kinetic_energy_percent": {"Fe": 57, "Y": 32, "Si": 11}}, {"branches": 5, "range_cm-1": [291, 363], "kinetic_energy_percent": {"Si": 82, "Fe": 17}}, {"branches": 1, "range_cm-1": [416, 442], "kinetic_energy_percent": {"Si": 92}}], "zero_point_energy_meV_per_atom": 44.6, "vibrational_free_energy_meV_per_atom": {"50 K": 44, "100 K": 43, "200 K": 30, "298 K": 9, "600 K": -98, "1000 K": -299}, "vibrational_entropy_J_per_K_mol_atoms": {"50 K": 1.2, "100 K": 6.2, "200 K": 17.0, "298 K": 25.3, "600 K": 41.6, "1000 K": 54.1}, "isochoric_heat_capacity_J_per_K_mol_atoms": {"50 K": 3.6, "100 K": 11.3, "200 K": 19.3, "298 K": 22.0, "600 K": 24.2, "1000 K": 24.7}, "isochoric_specific_heat_at_298_K_J_per_g_K": 0.429, "mean_on_site_force_constant_N_per_m": {"Y": 138, "Fe": 149, "Si": 184}, "rms_displacement_along_one_axis_at_298_K_Å": {"Y": 0.068, "Fe": 0.072, "Si": 0.071}, "rms_displacement_along_one_axis_at_0_K_Å": {"Y": 0.036, "Fe": 0.042, "Si": 0.047}, "rms_displacement_by_axis_at_298_K_Å": {"Y": {"c": 0.074, "perpendicular to c": 0.065}, "Fe": {"c": 0.064, "perpendicular to c": 0.076}, "Si": {"c": 0.07, "perpendicular to c": 0.071}}}, "structure": {"cell": {"a": 3.863, "c": 10.454}, "sites": [["Y", "2a", 0, 0, 0], ["Fe", "4d", 0, 0.5, 0.25], ["Si", "4e", 0, 0, 0.3857]], "relaxed_in": "r²SCAN", "starting_structure": "a calculated one from the Materials Project"}, "ground_state": {"method": "r²SCAN", "program": "dft", "energy_above_hull_meV_per_atom": 0, "magnetic_order": "ferromagnetic"}, "notes_on_the_results": {"notes": ["The zone's boundary is listed only where a wave doubles the cell. The softest mode there has 59% of its kinetic energy on Y, 21% on Fe and 20% on Si, and moves the atoms mostly perpendicular to c. Y moves furthest.", "The forces are those of its calculated ferromagnetic order at 0 K.", "The remaining notes are on the crystal's structure and ground state.", "Learned potentials relaxed some other structures of this formula and put them higher, and DFT didn't calculate them, so one may still be lower."]}, "run_times": {"this_property": ["r²SCAN single point (5 atoms, 2,048 k-points, spin-polarised): 38 s on 4 vCPUs (AMD EPYC).", "r²SCAN single point, 35 runs (spin-polarised): from 47 s (5 atoms, 2,048 k-points) to 3.4 min (20 atoms, 512 k-points) on 16 vCPUs (AMD EPYC), summing to 72 min.", "phonopy, phonon spectrum and thermal properties from given force constants (5 atoms): 2 s on 4 vCPUs (AMD EPYC).", "phonopy, phonon density of states from given force constants (5 atoms): 2 s on 4 vCPUs (AMD EPYC).", "phonopy, phonon dispersion from given force constants (5 atoms): 2 s on 4 vCPUs (AMD EPYC).", "Together these used 19 vCPU-hours."]}}